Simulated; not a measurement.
{"material": "GaN with Mg on 4.17% of the cation sites and O on 4.17% of the anion sites, stress-free", "series": ["Wurtzites with 2 Mg on cation sites and 2 O on anion sites, in a cell of 48 formula units, stress-free: the host changes", "GaN with n Mg on cation sites and n O on anion sites, in a cell of 48 formula units, stress-free: the number n changes", "GaN with 2 X on cation sites and 2 O on anion sites, in a cell of 48 formula units, stress-free: the element X changes"], "method": "Plane-wave PAW DFT in our DFT code, with static nuclei, in a neutral periodic cell of 48 formula units, Ga46Mg2N46O2. Structures were searched with the learned potential PET-MAD, which also proposed the steps, and relaxed on r²SCAN+rVV10's forces at the k-point (¼, ¼, ¼). Values in r²SCAN, PBEsol and LDA are each relaxed again in that functional, on its own lattice, and HSE06's are single points on the r²SCAN+rVV10 structures. Energies, gaps and charges are taken on four k-points that include Γ, after a search for lower electronic states, which also tries spin in the main method, and in the others if the gap is narrow. A gap is between the last filled and the first empty level there, a defect's included. The smooth cutoff is centred at 570 eV, or 510 eV in HSE06. The cell's size and c/a are free, and it keeps its hexagonal or cubic shape. The cations are in one fixed quasi-random arrangement. Coordinations are Hoppe's effective ones, with their weighted bond lengths. PET-MAD tried each compensating vacancy or guest anion on each site in turn, separately in each stress-free phase. The layered structure is the wurtzite's own cell, relaxed with each column's mean buckling held at zero, so it needn't be a minimum. Rock salt and zinc blende have a quasi-random arrangement of their own. Two cells' levels are lined up by the mean electrostatic potential at their N atoms. There is no vibrational, surface or interface energy.", "known_errors": ["The checks against measurements give mean differences, for r²SCAN+rVV10 unless another method is named. Our marks were set beforehand. A value's is in brackets, and changes between compositions or stresses have to be within 50% of their size, with 80% going the right way.", "The lattice constant a, against AlScN and GaScN films: 0.8% off on 13 values (mark 1%); the changes are 31% off; 9 of 9 go the right way. This met our marks.", "The ratio c/a, against AlScN, AlBN, GaScN and ZnMgO films: 0.9% off on 20 values (mark 1.5%); the changes are 33% off; 12 of 12 go the right way. This met our marks.", "The HSE06 gap, against AlScN, AlBN, AlYN and ZnMgO films: 12% off on 13 values (mark 10%); the changes are 39% off; 7 of 8 go the right way. This missed our marks.", "The dopant's share past which rock salt is lower than wurtzite, against where it first appears in films: 33% off on 4 values (mark 25%). This missed our marks. It's 49% against 35 to 40% in AlScN, 37% against 58% in ZnMgO, and 19% against 30% in AlCrN.", "Other dopants weren't checked, nor the effects of vacancies or strain.", "VASP's r²SCAN+rVV10 differs by 1% on 7 energies (of 339 meV per formula unit on average).", "In undoped crystals, on 33 energies (of 350 meV per formula unit on average), the differences from the RPA are 3% for r²SCAN+rVV10, 5% for r²SCAN, 9% for PBEsol, 6% for LDA and 4% for HSE06.", "A doped cell's stress-free phases are searched twice, the second time harder. So a lower form may remain.", "Another quasi-random arrangement of the dopants changed 36 energies between phases by 5% on average, and 27 meV per formula unit at most."], "energy_over_the_wurtzite_phase_meV_per_formula_unit": {"layered hexagonal (held flat)": {"r²SCAN+rVV10": 445.4, "r²SCAN": 451.5, "PBEsol": 425.6, "LDA": 442.0, "HSE06": 447.0, "methods_agree_on_the_sign": "yes"}, "rock salt": {"r²SCAN+rVV10": 811.1, "r²SCAN": 866.0, "PBEsol": 782.8, "LDA": 798.9, "HSE06": 876.3, "methods_agree_on_the_sign": "yes"}, "zinc blende": {"r²SCAN+rVV10": 16.5, "r²SCAN": 16.8, "PBEsol": 14.2, "LDA": 13.3, "HSE06": 21.7, "methods_agree_on_the_sign": "yes"}}, "lowest_of_these": {"r²SCAN+rVV10": "wurtzite", "r²SCAN": "wurtzite", "PBEsol": "wurtzite", "LDA": "wurtzite", "HSE06": "wurtzite"}, "changes": {"from": "GaN, stress-free", "the layered hexagonal (held flat) phase's energy over the wurtzite phase's, in meV per formula unit": {"r²SCAN+rVV10": -44.8, "r²SCAN": -43.9, "PBEsol": -42.5, "LDA": -45.0, "HSE06": -42.7, "methods_agree_on_the_sign": "yes"}, "the rock salt phase's energy over the wurtzite phase's, in meV per formula unit": {"r²SCAN+rVV10": -80.2, "r²SCAN": -81.1, "PBEsol": -77.7, "LDA": -81.7, "HSE06": -78.8, "methods_agree_on_the_sign": "yes"}, "the zinc blende phase's energy over the wurtzite phase's, in meV per formula unit": {"r²SCAN+rVV10": 2.8, "r²SCAN": 2.8, "PBEsol": 2.6, "LDA": 2.5, "HSE06": 2.8, "methods_agree_on_the_sign": "yes"}, "the wurtzite phase's gap, in eV": {"r²SCAN+rVV10": -0.08, "r²SCAN": -0.07, "PBEsol": -0.09, "LDA": -0.1, "HSE06": -0.08, "methods_agree_on_the_sign": "yes"}, "the wurtzite phase's last filled and first empty levels, in eV": {"HSE06": [-0.08, -0.16]}}, "phases": {"wurtzite": {"search": "PET-MAD relaxed 171 starts, of which 171 kept this phase, and r²SCAN+rVV10 refined 10.", "r²SCAN+rVV10": {"a_A": 3.183, "c_A": 5.177, "c_over_a": 1.626, "mean_u": 0.3774, "least_and_most_buckling_of_a_column_A": [0.59, 0.66], "volume_per_cation_site_A3": 22.71, "by_element": {"Ga": {"coordination": 4.0, "bond_A": 1.943, "bader_charge_e": 1.67}, "Mg": {"coordination": 4.0, "bond_A": 2.025, "bader_charge_e": 1.7}, "N": {"coordination": 4.0, "bond_A": 1.943, "bader_charge_e": -1.68}, "O": {"coordination": 4.0, "bond_A": 2.0, "bader_charge_e": -1.42}}}, "r²SCAN": {"a_A": 3.19, "c_A": 5.187}, "PBEsol": {"a_A": 3.189, "c_A": 5.189}, "LDA": {"a_A": 3.159, "c_A": 5.143}, "gap_eV": {"r²SCAN+rVV10": 2.29, "r²SCAN": 2.29, "PBEsol": 1.8, "LDA": 2.03, "HSE06": 3.18}, "lowest_sites_found": [{"what": "O", "bonded_sites": ["Ga", "Ga", "Ga", "Mg"], "nearest_dopant_A": 1.9}, {"what": "O", "bonded_sites": ["Ga", "Ga", "Ga", "Mg"], "nearest_dopant_A": 1.9}]}, "layered hexagonal (held flat)": {"r²SCAN+rVV10": {"a_A": 3.31, "c_A": 4.681, "c_over_a": 1.414, "mean_u": 0.5, "least_and_most_buckling_of_a_column_A": [0.0, 0.0], "volume_per_cation_site_A3": 22.21, "by_element": {"Ga": {"coordination": 3.6, "bond_A": 1.938, "bader_charge_e": 1.71}, "Mg": {"coordination": 4.1, "bond_A": 2.054, "bader_charge_e": 1.72}, "N": {"coordination": 3.6, "bond_A": 1.943, "bader_charge_e": -1.72}, "O": {"coordination": 3.1, "bond_A": 1.932, "bader_charge_e": -1.44}}}, "r²SCAN": {"a_A": 3.311, "c_A": 4.723}, "PBEsol": {"a_A": 3.317, "c_A": 4.699}, "LDA": {"a_A": 3.288, "c_A": 4.648}, "gap_eV": {"r²SCAN+rVV10": 1.89, "r²SCAN": 1.86, "PBEsol": 1.38, "LDA": 1.66, "HSE06": 2.73}, "last_filled_and_first_empty_levels'_shifts_from_the_wurtzite_phase_eV": {"HSE06": [0.49, 0.04]}}, "rock salt": {"search": "PET-MAD relaxed 171 starts, of which 171 kept this phase, and r²SCAN+rVV10 refined 10.", "r²SCAN+rVV10": {"a_A": 4.213, "volume_per_cation_site_A3": 18.7, "by_element": {"Ga": {"coordination": 6.0, "bond_A": 2.103, "bader_charge_e": 1.76}, "Mg": {"coordination": 6.0, "bond_A": 2.16, "bader_charge_e": 1.73}, "O": {"coordination": 6.0, "bond_A": 2.157, "bader_charge_e": -1.45}, "N": {"coordination": 6.0, "bond_A": 2.103, "bader_charge_e": -1.78}}}, "r²SCAN": {"a_A": 4.222}, "PBEsol": {"a_A": 4.224}, "LDA": {"a_A": 4.186}, "gap_eV": {"r²SCAN+rVV10": 1.23, "r²SCAN": 1.2, "PBEsol": 0.6, "LDA": 0.64, "HSE06": 2.0}, "last_filled_and_first_empty_levels'_shifts_from_the_wurtzite_phase_eV": {"HSE06": [0.18, -1.01]}, "lowest_sites_found": [{"what": "O", "bonded_sites": ["Ga", "Ga", "Ga", "Ga", "Ga", "Mg"], "nearest_dopant_A": 2.1}, {"what": "O", "bonded_sites": ["Ga", "Ga", "Ga", "Ga", "Ga", "Mg"], "nearest_dopant_A": 2.1}]}, "zinc blende": {"search": "PET-MAD relaxed 171 starts, of which 171 kept this phase, and r²SCAN+rVV10 refined 8.", "r²SCAN+rVV10": {"a_A": 4.496, "volume_per_cation_site_A3": 22.72, "by_element": {"Ga": {"coordination": 4.0, "bond_A": 1.943, "bader_charge_e": 1.66}, "Mg": {"coordination": 4.0, "bond_A": 2.025, "bader_charge_e": 1.7}, "N": {"coordination": 4.0, "bond_A": 1.943, "bader_charge_e": -1.67}, "O": {"coordination": 4.0, "bond_A": 2.0, "bader_charge_e": -1.41}}}, "r²SCAN": {"a_A": 4.505}, "PBEsol": {"a_A": 4.505}, "LDA": {"a_A": 4.463}, "gap_eV": {"r²SCAN+rVV10": 2.11, "r²SCAN": 2.11, "PBEsol": 1.63, "LDA": 1.86, "HSE06": 2.99}, "last_filled_and_first_empty_levels'_shifts_from_the_wurtzite_phase_eV": {"HSE06": [0.02, -0.18]}, "lowest_sites_found": [{"what": "O", "bonded_sites": ["Ga", "Ga", "Ga", "Mg"], "nearest_dopant_A": 1.9}, {"what": "O", "bonded_sites": ["Ga", "Ga", "Ga", "Mg"], "nearest_dopant_A": 1.9}]}}, "r²SCAN+rVV10_structure_of_the_wurtzite_phase": {"cell_A": [[9.549, 0.0, 0.0], [0.0, 11.026, 0.0], [0.0, 0.0, 10.353]], "fractional_positions": {"Ga": "0.0000 0.0003 0.0000; 0.1663 0.2506 0.9999; 0.0010 0.1665 0.2505; 0.1662 0.4176 0.2504; 0.0016 0.9989 0.4992; 0.1682 0.2506 0.4995; 0.0006 0.1665 0.7492; 0.1665 0.4167 0.7497; 0.0005 0.5010 0.9997; 0.1663 0.7500 0.0003; 0.9994 0.6689 0.2504; 0.1645 0.9156 0.2506; 0.9993 0.5005 0.5003; 0.1642 0.7511 0.4999; 0.0002 0.6670 0.7500; 0.1681 0.9175 0.7502; 0.3325 0.0004 0.0005; 0.4996 0.2493 0.9997; 0.3322 0.1686 0.2515; 0.4942 0.4130 0.2521; 0.4981 0.2514 0.5005; 0.3328 0.1651 0.7500; 0.4990 0.4166 0.7501; 0.3325 0.5010 0.9998; 0.4981 0.7505 0.0017; 0.3326 0.6689 0.2502; 0.4997 0.9154 0.2418; 0.3327 0.5011 0.4998; 0.5024 0.7433 0.5023; 0.3323 0.6675 0.7498; 0.4978 0.9181 0.7522; 0.6672 0.9999 0.0003; 0.8336 0.2488 0.9997; 0.6661 0.1662 0.2505; 0.8390 0.4125 0.2517; 0.6725 0.0018 0.5015; 0.8333 0.2494 0.5004; 0.6658 0.1668 0.7498; 0.8338 0.4161 0.7503; 0.6667 0.4992 0.9924; 0.8356 0.7514 0.0015; 0.8351 0.9155 0.2495; 0.6674 0.5018 0.5026; 0.8327 0.7495 0.5008; 0.6670 0.6678 0.7509; 0.8339 0.9171 0.7501", "Mg": "0.3331 0.0002 0.4978; 0.6677 0.6663 0.2484", "N": "0.9999 0.0020 0.1877; 0.1658 0.2518 0.1879; 0.9998 0.1672 0.4387; 0.1657 0.4186 0.4384; 0.0000 0.0002 0.6883; 0.1667 0.2506 0.6885; 0.0000 0.1671 0.9379; 0.1665 0.4173 0.9384; 0.9983 0.5007 0.1883; 0.1664 0.7490 0.1878; 0.9986 0.6655 0.4391; 0.1602 0.9127 0.4354; 0.9994 0.4997 0.6887; 0.1661 0.7502 0.6887; 0.0002 0.6663 0.9376; 0.1661 0.9166 0.9398; 0.3327 0.0015 0.1911; 0.5011 0.2503 0.1877; 0.3342 0.1744 0.4360; 0.5018 0.4193 0.4381; 0.3339 0.9999 0.6941; 0.4997 0.2507 0.6892; 0.3329 0.1675 0.9397; 0.4993 0.4167 0.9398; 0.3344 0.5008 0.1886; 0.4936 0.7520 0.1873; 0.3331 0.6686 0.4392; 0.3334 0.5004 0.6882; 0.4998 0.7514 0.6895; 0.3329 0.6666 0.9376; 0.5005 0.9171 0.9406; 0.6669 0.0002 0.1898; 0.8326 0.2494 0.1884; 0.6650 0.1663 0.4388; 0.8317 0.4163 0.4378; 0.6656 0.9997 0.6877; 0.8329 0.2499 0.6886; 0.6665 0.1666 0.9384; 0.8336 0.4161 0.9399; 0.8400 0.7531 0.1860; 0.6676 0.6660 0.4445; 0.8321 0.9165 0.4385; 0.6667 0.4997 0.6916; 0.8336 0.7506 0.6901; 0.6666 0.6666 0.9415; 0.8330 0.9177 0.9378", "O": "0.5081 0.9125 0.4354; 0.6668 0.4911 0.1851"}}, "run_times": ["one phase's search with PET-MAD, and its r²SCAN+rVV10 relaxations in our DFT code, 6 runs (96 atoms): 407 to 1,556 s each on 8 vCPUs (AMD EPYC, AMD EPYC 9755, Intel Xeon).", "one route's r²SCAN+rVV10 relaxations and elastic bands in our DFT code, with starts and steps from PET-MAD (96 atoms): 1,133 s on 8 vCPUs (Intel Xeon).", "r²SCAN+rVV10 single points in our DFT code, with a search for lower electronic states and Bader charges (96 atoms): 1,529 s on 8 vCPUs (Intel Xeon).", "the phases, bands and saddle relaxed again in r²SCAN, in our DFT code, with steps from PET-MAD (96 atoms): 1,237 s on 8 vCPUs (Intel Xeon).", "r²SCAN single points in our DFT code, with a search for lower electronic states (96 atoms): 314 s on 8 vCPUs (Intel Xeon).", "the phases, bands and saddle relaxed again in PBEsol, in our DFT code, with steps from PET-MAD (96 atoms): 467 s on 8 vCPUs (Intel Xeon).", "PBEsol single points in our DFT code, with a search for lower electronic states (96 atoms): 289 s on 8 vCPUs (Intel Xeon).", "the phases, bands and saddle relaxed again in LDA, in our DFT code, with steps from PET-MAD (96 atoms): 705 s on 8 vCPUs (Intel Xeon).", "LDA single points in our DFT code, with a search for lower electronic states (96 atoms): 204 s on 8 vCPUs (Intel Xeon).", "HSE06 single points in our DFT code, with a search for lower electronic states (96 atoms): 2,978 s on 16 vCPUs (Intel Xeon)."]}